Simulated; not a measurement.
{"formula": "Ru2Ir3", "space_group": "C2/c", "property": "Mössbauer parameters", "of": {"nucleus": "99Ru"}, "method": {"name": "r²SCAN", "program": "dft", "known_error": "In our tests its isomer shifts missed 11 measured ones by 0.06 mm/s on average, of a range of 1.9."}, "notes": ["The parameters are for atoms at rest. Velocities are for the γ ray of 89.4 keV. The coupling is eQVzz, for the excited level's tabulated quadrupole moment Q of +231 mb (Stone, IAEA, INDC(NDS)-0833, 2021).", "The isomer shift is against Ru metal, from the density at the nucleus by a straight line that is fitted to the measured shifts of 11 sites. Four of those are complex ions, which we calculated in salts of our own choice. We haven't compared this nucleus's calculated couplings with measured ones.", "Spin–orbit coupling is left out, which can move the gradients at and beside Ir. In our tests it moved some heavy elements' by next to nothing, and Bi's in Bi₂Se₃ by over half."], "values": {"sites": {"Ru": {"isomer_shift_mm_per_s": -0.16, "quadrupole_coupling_mm_per_s": 0.06, "Vzz_1e21_V_per_m2": 0.71, "asymmetry": 0.16, "Vzz_axis": "at 32° to its shortest bond (to Ir)"}}}, "structure": {"cell": {"a": 9.084, "b": 4.718, "c": 6.961, "beta": 110.99}, "sites": [["Ru", "8f", 0.2011, 0.1672, 0.1505], ["Ir", "4e", 0, 0.834, 0.25], ["Ir", "8f", 0.1011, 0.3329, 0.4506]], "relaxed_in": "r²SCAN", "starting_structure": "a calculated one from the Alexandria database"}, "ground_state": {"method": "r²SCAN", "program": "dft", "energy_above_hull_meV_per_atom": 17, "magnetic_order": "none"}, "notes_on_the_results": {"notes": ["By Löwdin's projections, Ru's d orbitals hold 7.21 electrons, and dxy + dx²−y² − (dxz + dyz)/2 − dz² is +0.06, with z along the axis of Vzz. These counts move charge from anions to cations, so they compare only between sites with like neighbours, and to about 0.03 electron. A positive imbalance makes Vzz more positive, but uneven p orbitals, which aren't counted, often outweigh it."]}, "run_times": {"this_property": ["r²SCAN single point with electric field gradients, 2 runs (10 atoms): 23 s (1,470 k-points) and 49 s (3,179 k-points) on 16 vCPUs (AMD EPYC).", "r²SCAN single point (10 atoms, 756 k-points): 19 s on 16 vCPUs (AMD EPYC).", "Together these used 24 vCPU-minutes."]}}